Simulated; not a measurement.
{"fragment": "OH", "formula": "HO", "covered_by": "Br*, 8 in the cell, or 7.2 a nm²", "face": "Mo(321)", "about": "Part of a network of reactions for the thermal atomic layer deposition of Mo on itself. The slab was cut from the crystal at rev-vdW-DF2's lattice (a = 3.149 Å), and is 8.2 Å thick, with its lowest 45% of atoms held. It has narrow (110) terraces, between close-packed steps. In rev-vdW-DF2's tests of this slab with Cl, CO and an adatom, a finer k-mesh than the energies' moved an energy of adsorption by up to 0.02 eV (0.9%), a wider cell (where the site was the same) by 0.010 eV (0.5%), and more held layers by 0.007 eV (0.4%), where the percentages are of those energies' mean size.", "method": "Plane-wave PAW DFT in our DFT code. rev-vdW-DF2 made the structures and vibrations, from starts that learned potentials proposed, and r²SCAN+rVV10, optB88-vdW and RPBE are single points on those structures. optB88-vdW is close kin to rev-vdW-DF2, so their agreement shows little. RPBE has no dispersion, so it binds large fragments too weakly, to the slab and to each other. A star marks what is adsorbed. Energies are electronic, with no zero-point energy unless they say so. PET-MAD ran with D3 dispersion. The slab is Mo66, with its lowest 30 atoms held, in a cell of 1.11 nm² by 25 Å, with a dipole correction. Its k-mesh is 2×2 shifted for structures and 3×3 for energies, which are extrapolated from a Gaussian smearing of 0.2 eV. Each energy had a search for lower electronic states. rev-vdW-DF2's also tested for a magnet, and the other methods have spin only where it found one. In a bond or a structure the slab's atoms are marked (s) and the layer's (l), and z is from the slab's highest atom under the layer alone. Atoms count as bonded within 1.22 times the sum of their covalent radii plus 0.1 Å, and hollows of different stacking aren't told apart. Wavenumbers are with the slab held still, so by the reduced mass the stretch of a bond to one of its atoms is too low, by up to about half where that atom is much the lighter. The layer is held still too, so the stretch of a heavy atom's bond to one of its light atoms can be several times too low. The layer's copies are spectators, and whatever the equation names is added to them. Every structure has that same count, which stay whole on the slab but are arranged anew, and its energy is taken against the layer alone, as its own search arranged it, which needn't be the lowest way. What is added can squeeze the spectators into the rest of a small cell, which can cost more than on a wide face at this coverage. Only a metal atom that is added, bare or in a complex, may bond to spectators, and not if one of its ligands is their like. Any other bond to one counts as another species, and so as another step. Whether such a layer would form, or last at a process's temperature, isn't tested here.", "the_layer_alone_in_rev-vdW-DF2": {"copies_by_their_bonds": {"Br to 3 Mo": 5, "Br to 2 Mo": 3}}, "known_errors": ["Against 9 binding energies of H, O and small molecules on Ru, Rh and Ir, derived from measurements, the mean absolute error was 0.33 eV (29% of the mean size) in rev-vdW-DF2, 0.49 (43%) in r²SCAN+rVV10, 0.33 (29%) in optB88-vdW and 0.29 (25%) in RPBE. In rev-vdW-DF2, all of them were too strong. RPBE's error is mostly that of NH₃ and two alkanes, which it binds too weakly or not at all. In rev-vdW-DF2, 7 differences between them of over 0.2 eV (0.61 on average) were 25% off, and 100% had the right sign. So rev-vdW-DF2 missed our pass mark (0.2 eV and 25%, with differences under 50% off and 85% right in sign). Trends between faces are barely tested. No measured case had a halogen, a precursor or a large ligand, or was on Mo or a compound.", "That check is of clean faces. Among spectators only two values were checked, water's binding among O on Ru and CO's barrier to burning among O on Rh (with 0.44 of a layer, against the measured 0.5), and the mean absolute error was 0.18 eV (20% of the mean size) in rev-vdW-DF2, 0.33 (37%) in r²SCAN+rVV10, 0.18 (21%) in optB88-vdW and 0.27 (30%) in RPBE. These are too few for a pass.", "A lower arrangement may exist. A fragment that is no step's reactant has seldom had such a start.", "Of 161 random states and tops on covered faces, a search twice as long from another seed found one lower by over 0.1 eV for 29 (18%), by 1.12 eV at most, and only a higher one for 25. It found one for 1 of the 2 that had none.", "In 14 random cases with no spin in the narrower cells, VASP's r²SCAN+rVV10 gave the saddles' heights over their two ends within 0.008 eV of this program's on average (1.0% of their mean size), and 0.04 eV at worst."], "search": "The learned potential PET-MAD relaxed 68 starts, and then 32 changes to the lowest. Some were set aside, as it bonded to a spectator (8 starts). Another learned potential relaxed the lowest again. DFT relaxed 5 of the proposed structures.", "reaction": "H2O(g) → OH* + 0.5 H2(g)", "its_energy_eV": {"covered": {"rev-vdW-DF2": -1.19, "r²SCAN+rVV10": -1.38, "optB88-vdW": -1.26, "RPBE": -0.53, "range": "0.85 eV, 78% of their mean size (0.19 eV without RPBE)", "signs": "agree"}, "clean": {"rev-vdW-DF2": -1.81, "r²SCAN+rVV10": -1.99, "optB88-vdW": -1.86, "RPBE": -1.45}}, "rise_from_the_clean_face_eV": {"rev-vdW-DF2": 0.62, "r²SCAN+rVV10": 0.61, "optB88-vdW": 0.6, "RPBE": 0.92, "range": "0.32 eV, 47% of their mean size (0.02 eV without RPBE)", "signs": "agree"}, "in_rev-vdW-DF2": {"bonded": "O to 3 Mo", "bonded_on_the_clean_face": "O to 2 Mo", "bonds_to_the_slab_Å": {"O1–Mo(s)": [2.1, 2.17, 2.18]}, "own_bonds_Å": {"O1–H2": 0.98}, "bader_charge_e": -0.61, "bader_charges_e": {"O1": -1.2, "H2": 0.59}, "work_function_eV": {"the_layer_alone": 4.8, "with_it": 4.71}, "wavenumbers_cm-1": "327 347 443 615 625 3567", "to_the_nearest_spectators_Å": ["O1–Br(l) 3.26", "O1–Br(l) 3.28", "H2–Br(l) 3.36"], "structure_Å": "O1 0.00 0.00 0.19; H2 -0.19 -0.13 1.15; Mo(s) -1.11 -0.74 -1.53; Mo(s) -0.09 1.84 -0.82; Mo(s) 1.93 -0.16 -0.79; Br(l) 2.81 0.28 1.81; Br(l) -0.84 2.85 1.58; Br(l) -3.43 0.33 1.87"}, "run_times": ["a search for a fragment's layers with the learned potential PET-MAD (80 atoms): 1,200 s on 16 vCPUs (AMD EPYC).", "anneals by molecular dynamics, and relaxations with a learned potential, and not DFT (74 atoms): 99 s on one shared H100.", "relaxations with a learned potential, and not DFT, 2 runs (74 to 76 atoms): 1 s each on one shared H100.", "rev-vdW-DF2 relaxation of a slab in our DFT code, 9 runs (74 to 76 atoms): 63 to 248 s each on 16 vCPUs (AMD EPYC, Intel Xeon).", "rev-vdW-DF2 single point on a slab in our DFT code, with a search for lower electronic states, 4 runs (74 to 76 atoms): 50 to 1,091 s each on 16 vCPUs (AMD EPYC, Intel Xeon).", "a search for a fragment's poses with the learned potential PET-MAD (68 atoms): 116 s on 16 vCPUs (AMD EPYC).", "a search for a fragment's poses among spectators with the learned potential PET-MAD (76 atoms): 341 s on 16 vCPUs (AMD EPYC).", "r²SCAN+rVV10 single point on a slab in our DFT code, with a search for lower electronic states, 2 runs (74 to 76 atoms): 150 to 234 s each on 16 vCPUs (AMD EPYC).", "optB88-vdW single point on a slab in our DFT code, with a search for lower electronic states, 2 runs (74 to 76 atoms): 50 to 78 s each on 16 vCPUs (AMD EPYC).", "RPBE single point on a slab in our DFT code, with a search for lower electronic states, 2 runs (74 to 76 atoms): 62 to 71 s each on 16 vCPUs (AMD EPYC, Intel Xeon).", "rev-vdW-DF2 force constants of an adsorbate by finite differences in our DFT code (76 atoms): 425 s on 16 vCPUs (Intel Xeon)."]}